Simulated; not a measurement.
{"formula": "LaNiSi2", "space_group": "Cmcm", "property": "plasma frequency and Fermi velocity", "method": {"name": "r²SCAN", "program": "The DFT code and BoltzTraP2 26.3.1", "known_error": "In our tests on 28 metals, its plasma frequencies missed the measured ones by 13% in the median and were mostly too high, most of all in the magnets Fe and FeSn, at 1.7 and 2.6 times the measured."}, "notes": ["BoltzTraP2 interpolated the bands from 600 irreducible k-points. The sums over the Fermi surface are at 300 K, without spin–orbit coupling. The plasma frequency is Drude's, unscreened. All electrons are taken to have one mean free path λ, which isn't calculated. Correlations that make electrons heavier are left out."], "values": {"plasma_frequency_eV": 4.23, "rms_fermi_velocity_1e5_m_per_s": 5.35, "resistivity_times_mean_free_path_1e-16_ohm_m2": 15.8, "lowest_plasma_frequency_eV": 3.19, "highest_plasma_frequency_eV": 4.85, "resistivity_times_mean_free_path_along_best_axis_1e-16_ohm_m2": 12.1, "resistivity_times_mean_free_path_along_worst_axis_1e-16_ohm_m2": 25.8}, "structure": {"cell": {"a": 4.229, "b": 16.628, "c": 4.095}, "sites": [["La", "4c", 0, 0.108, 0.25], ["Ni", "4c", 0, 0.3178, 0.25], ["Si", "4c", 0, 0.4591, 0.25], ["Si", "4c", 0, 0.75, 0.25]], "relaxed_in": "r²SCAN", "starting_structure": "a calculated one from the Materials Project"}, "ground_state": {"method": "r²SCAN", "program": "dft", "energy_above_hull_meV_per_atom": 0, "magnetic_order": "none"}, "notes_on_the_results": {"notes": ["The plasma frequency is 4.85 eV along c, 4.49 along a and 3.19 along b, with a root mean square of 4.23.", "The resistivity times λ is 12.1 × 10⁻¹⁶ Ω m² along c, 14.6 along a and 25.8 along b, with a harmonic mean of 15.8."]}, "run_times": {"this_property": ["r²SCAN single point with band energies (8 atoms, 320 k-points, bands at 102 k-points): 13 s on 4 vCPUs (AMD EPYC).", "r²SCAN single point with band energies, 4 runs (8 atoms, 320 k-points): from 5 s (bands at 246 k-points) to 10 s (bands at 600 k-points) on 16 vCPUs (AMD EPYC), summing to 27 s.", "BoltzTraP2, band interpolation and Boltzmann transport, 3 runs (8 atoms): from 4 s (4 bands, 102 irreducible k-points) to 5 s (5 bands, 600 irreducible k-points) on 4 vCPUs (AMD EPYC), summing to 13 s.", "Together these used 8.9 vCPU-minutes."]}}